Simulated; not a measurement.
{"step": "SiHF* → SiF* + H*", "face": "Rh(211)", "about": "Part of a network of reactions for the thermal atomic layer deposition of Rh on itself. The slab was cut from the crystal at rev-vdW-DF2's lattice (a = 3.811 Å), and is 8.4 Å thick, with its lowest 50% of atoms held. It has (111) terraces three atoms wide, between (100) steps. In rev-vdW-DF2's tests of this slab with Cl, CO and an adatom, a finer k-mesh than the energies' moved an energy of adsorption by up to 0.02 eV (1.3%), a wider cell (where the site was the same) by 0.006 eV (0.4%), and more held layers by 0.03 eV (1.7%), where the percentages are of those energies' mean size. The clean slab has no moment in rev-vdW-DF2, but r²SCAN+rVV10 has a magnetic state that is 2 meV an atom lower, which isn't used.", "method": "Plane-wave PAW DFT in our DFT code. rev-vdW-DF2 made the structures and vibrations, from starts that learned potentials proposed, and r²SCAN+rVV10, optB88-vdW and RPBE are single points on those structures. optB88-vdW is close kin to rev-vdW-DF2, so their agreement shows little, and RPBE has no dispersion, so it binds large fragments too weakly. A star marks what is adsorbed. Each fragment is alone in its cell on a clean face, where a film that grows is crowded and rough. Energies are electronic, with no zero-point energy unless they say so. The slab is Rh72, with its lowest 36 atoms held, in a cell of 1.07 nm² by 22.5 Å, with a dipole correction. Its k-mesh is 2×2 shifted for structures and 3×3 for energies, which are extrapolated from a Gaussian smearing of 0.2 eV. Each energy had a search for lower electronic states. rev-vdW-DF2's also tested for a magnet, and the other methods have spin only where it found one. Wavenumbers are with the slab held still, so by the reduced mass the stretch of a bond to one of its atoms is too low, by up to about half where that atom is much the lighter. Reactants and products are each at their lowest found, and apart, from runs that aren't among those timed here. Atoms count as bonded within 1.22 times the sum of their covalent radii plus 0.1 Å, and hollows of different stacking aren't told apart.", "search": "The learned potential PET-MAD began 18 scans and 40 guesses with the bonds half made, and refined the lowest, which it also tried at 24 other places. Another learned potential climbed from 32 copies of the lowest tops. DFT tried 2 of the lowest paths, and a lower one may exist. Moves between sites and conformers are taken to be faster than the step. One calculator jumped between all these structures, which is the likely cause of any warning on its trajectory's energy.", "known_errors": ["Against 15 barriers of small molecules on Ru, Rh, Ir and NiAl, derived from measurements (three are those of functionals that match molecular beams, one of them RPBE), the mean absolute error was 0.41 eV (46% of the mean size) in rev-vdW-DF2, 0.50 (55%) in r²SCAN+rVV10, 0.35 (39%) in optB88-vdW and 0.16 (18%) in RPBE. On average rev-vdW-DF2 put the 7 from the gas 0.56 eV (77%) too low, the 5 splittings on the surface 0.29 eV (31%) too low and the 3 recombinations 0.28 eV (22%) too high. In rev-vdW-DF2, 29 differences between them of over 0.2 eV (0.87 on average) were 58% off, and 86% had the right sign. So rev-vdW-DF2 missed our pass mark (0.2 eV and 25%, with differences under 50% off and 85% right in sign). RPBE met it. Trends between faces are barely tested. No measured case had a halogen, a precursor or a large ligand, or was on Mo or a silicide.", "A random 162 steps were searched again on PET-MAD alone, about three times as hard and from another seed. In rev-vdW-DF2 its top was over 0.1 eV lower (about 14% of a typical barrier) in 24, and that much higher in 11. Only 10 of the lower ones were converged saddles that lead to the products, and those were at most 0.5 eV lower.", "As a test of the program alone, VASP made r²SCAN+rVV10 single points on the same structures for 1099 steps of smaller fragments without spin. Its barriers differed from our DFT code's by a mean 0.004 eV (0.6% of their mean size), and by at most 0.03."], "outcome": "The top is a saddle that was converged on DFT's forces, with a negative curvature along its mode. DFT relaxations from its two sides gave the structures before and after it. Those could stop at 0.05 eV/Å, so either may be a shelf and no true minimum.", "top_above_the_reactants_eV": {"rev-vdW-DF2": 0.13, "r²SCAN+rVV10": 0.1, "optB88-vdW": 0.14, "RPBE": 0.16, "range": "0.06 eV, 45% of their mean size (0.04 eV without RPBE)"}, "reaction_energy_eV": {"rev-vdW-DF2": -1.19, "r²SCAN+rVV10": -1.21, "optB88-vdW": -1.21, "RPBE": -1.23, "range": "0.04 eV, 3% of their mean size (0.02 eV without RPBE)", "signs": "agree"}, "rates": {"about": "By transition-state theory, at kT/h over the highest in free energy of the top and the two sides, with no tunnelling, diffusion or count of equivalent paths. Where two fragments meet, a constant is per site, and is to be multiplied by both coverages. The adsorbate's atoms vibrate harmonically on a rigid slab, with imaginary modes and those under 50 cm⁻¹ raised to that, which understates the entropy of what is loosely bound.", "°C": [200, 300, 400], "forward": {"rev-vdW-DF2_zero_point_change_to_the_top_eV": 0.02, "rev-vdW-DF2_prefactor_over_the_top_at_300_°C_per_s": "5.3e+12", "log10_rate_constant_per_s": {"rev-vdW-DF2": [11.1, 11.4, 11.6], "r²SCAN+rVV10": [11.4, 11.7, 11.8], "optB88-vdW": [11.0, 11.3, 11.5], "RPBE": [10.8, 11.2, 11.4], "range": [0.6, 0.5, 0.4], "range_without_RPBE": [0.4, 0.4, 0.3]}}, "backward": {"rev-vdW-DF2_zero_point_change_to_the_top_eV": 0.03, "rev-vdW-DF2_prefactor_over_the_top_at_300_°C_per_s": "5.2e+12", "log10_rate_constant_per_s": {"rev-vdW-DF2": [-1.6, 0.9, 2.7], "r²SCAN+rVV10": [-1.5, 1.0, 2.7], "optB88-vdW": [-1.9, 0.7, 2.5], "RPBE": [-2.3, 0.3, 2.2], "range": [0.8, 0.7, 0.5], "range_without_RPBE": [0.4, 0.3, 0.2]}}}, "in_rev-vdW-DF2": {"apart": {"SiHF*": "Si to 4 Rh; H to 3 Rh", "SiF*": "Si to 5 Rh", "H*": "H to 2 Rh"}, "along_the_path": {"before": {"eV_against_the_top_on_the_structures_mesh": -0.13, "parting_Si2–H3_Å": 1.77, "bonded": "Si to 4 Rh; H to 3 Rh"}, "top": {"eV_against_the_top_on_the_structures_mesh": 0.0, "parting_Si2–H3_Å": 2.05, "bonded": "Si to 4 Rh; H to 3 Rh"}, "after": {"eV_against_the_top_on_the_structures_mesh": -0.51, "parting_Si2–H3_Å": 2.97, "bonded": "Si to 5 Rh; H to 3 Rh"}}, "at_the_top": {"bonds_to_the_slab_Å": {"Si2–Rh(s)": [2.33, 2.33, 2.46, 2.46], "H3–Rh(s)": [1.67, 1.7, 1.7]}, "own_bonds_Å": {"F1–Si2": 1.61}, "bader_charge_e": 0.51, "bader_charges_e": {"F1": -0.86, "Si2": 1.53, "H3": -0.17}, "work_function_eV": {"clean": 5.15, "with_it": 5.37}, "d_band_centre_of_the_bonded_atoms_when_clean_eV": -1.76, "largest_move_of_a_slab_atom_Å": 0.27, "wavenumbers_cm-1": "576i 116 117 231 252 284 838 1352 1662", "structure_Å": "F1 0.00 0.00 1.96; Si2 -0.56 -0.69 0.62; H3 0.29 0.36 -0.93; Rh(s) -1.34 0.63 -1.31; Rh(s) 0.88 -1.19 -1.31; Rh(s) -0.63 -2.95 0.04; Rh(s) -2.76 -1.20 0.04; Rh(s) 1.33 1.63 -0.61"}}, "run_times": ["a search for a fragment's poses with the learned potential PET-MAD (75 atoms): 160 s on 16 vCPUs (AMD EPYC).", "a search for a step's saddles with the learned potential PET-MAD (75 atoms): 382 s on 16 vCPUs (AMD EPYC).", "rev-vdW-DF2 search for a saddle and its ends in our DFT code, with the learned potential PET-MAD choosing the steps (75 atoms): 751 s on 16 vCPUs (Intel Xeon).", "rev-vdW-DF2 relaxation of a slab in our DFT code (72 atoms): 34 s on 16 vCPUs (AMD EPYC).", "rev-vdW-DF2 single point on a slab in our DFT code, with a search for lower electronic states, 3 runs (72 to 75 atoms): 15 to 835 s each on 16 vCPUs (AMD EPYC, Intel Xeon).", "r²SCAN+rVV10 single point on a slab in our DFT code, with a search for lower electronic states, 2 runs (72 to 75 atoms): 139 to 260 s each on 16 vCPUs (AMD EPYC, Intel Xeon).", "optB88-vdW single point on a slab in our DFT code, with a search for lower electronic states, 2 runs (72 to 75 atoms): 33 to 202 s each on 16 vCPUs (AMD EPYC, Intel Xeon).", "RPBE single point on a slab in our DFT code, with a search for lower electronic states, 2 runs (72 to 75 atoms): 38 to 62 s each on 16 vCPUs (AMD EPYC).", "searches for saddles and their ends with a learned potential, and not DFT (75 atoms): 20 s on one shared H100.", "rev-vdW-DF2 force constants of an adsorbate by finite differences in our DFT code (75 atoms): 805 s on 16 vCPUs (Intel Xeon)."]}